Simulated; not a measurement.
{"film": "amorphous Ga–Zn oxide (Ga:Zn = 1:2)", "defect": "one added H", "series": "Added H atoms in amorphous Ga–Zn oxide (Ga:Zn = 1:2), from site to site", "method": "Plane-wave PAW DFT in our DFT code, at the one k-point (¼, ¼, ¼) and at the film's own fixed lattice. r²SCAN found the structures, with the middle of a smooth cutoff at 330 eV in the searches and then at 540 eV. HSE06, DD-PBE0 and HISS are single points at those structures, at 510 eV. DD-PBE0 has 1/ε∞ = 0.302 of exact exchange, by the film's calculated ε∞, and HISS is a double range-separated hybrid. An even number of electrons was relaxed without spin, and then tested for a lower magnetic state in r²SCAN, but in the hybrids only at saddles with a narrow gap. \"HSE06, relaxed\" is no single point, but has each structure converged again in HSE06. At each charge DFT relaxed starting structures about the site, and for a full shell that stayed there a learned potential proposed more. The lowest form at the site was taken, which needn't be the lowest in the cell. Where hops were searched, it then settled, step by step, into any lower minimum that it reaches with its electrons kept, either over less than 0.2 eV or, if that minimum is no hop away, by a way no higher than its lowest hop. Values are for the settled form unless they say otherwise. H was searched throughout one sphere, of radius 3.5 Å about an O, so its forms lie at different places. At +1 it's a hydroxyl. At −1 it was searched as H⁻ on metal, and separately as a hydroxyl beside two electrons that metals trap within 4.2 Å of the H, and a level takes the lower of those in each method unless it says otherwise. That second search mostly began by drawing two metals together as the O between them made way. It had no learned potential, hops or settling, so how fast its form arises is unknown, and charge 0 wasn't started from it. A formation energy has the Fermi level at the conduction edge, counts O from ½O₂ and H from ½H₂ at rest, and has Kumagai and Oba's correction for a charge's images. A level (q/q′) is the Fermi level at which those charges tie. Levels are counted from the same method's conduction edge in the perfect cell, with its atoms at rest, so a negative one is in the gap and a positive one in the band. That edge is at Γ, from a 2×2×2 mesh. Electrons that spread over more than a quarter of the atoms are the band's, and give no value. Atoms' shares and charges, lengths and harmonic wavenumbers are r²SCAN's. A free energy adds the ideal gas and three modes for each atom that comes or goes, and no other change in the film's vibrations or edges. To see whether the glass itself had relaxed, each full shell's form was undone, with any missing O put back in the best of up to 25 holes. A form one hop away wasn't, and may include such a gain. It's the end of one of the lowest few hops, and others may end lower. In, Ga and Zn count as bonded to O within 2.65, 2.35 and 2.5 Å, and to H within 2.45, 2.2 and 2.25. A bond to O is broken or made if it passes that by 0.15 Å on both sides. Coordinates are in Å from the O, the vacant site, the H or the middle of two H.", "film's_making": "The film is modelled by 7 cubic, periodic and stoichiometric cells of 156 atoms, with no surface and no hydrogen of their own. A learned potential cooled each from a melt, at 30 K/ps from 1,900 to 700 K, at no pressure. Most compositions were cooled more slowly, but those like this one then tend to crystallise. 1 more of this film's cells was dropped for beginning to crystallise. r²SCAN relaxed the cells to zero pressure, though a cube keeps a shear stress of about 1 GPa, and aged them: it put a vacancy (neutral, and +2) or a proton at each O, or a hydride beside each metal atom, relaxed, undid that and relaxed again, and kept any form that was over 0.04 eV lower with no O–O or metal–metal bond. A wider search can still find lower ones. A sputtered or ALD film isn't made so, and its structure may differ.", "known_errors": "At 34 sites r²SCAN's search was repeated with twice the effort and another seed. Of their 60 forms, 49 kept their energy within 0.05 eV. Seven came out lower, by up to 0.4 eV (about 30% of r²SCAN's gap), and four higher, by up to 0.75. Forms in five compositions were relaxed again in cells eight times as large, in r²SCAN at the lower cutoff and with no new search. Some bare vacancies then gave their electrons to the band, and fell by 0.4 to 1.5 eV (30% of r²SCAN's gap or more), so the small cell can hold forms that a film wouldn't. They were all three neutral ones whose filled level lay within 0.3 eV of the conduction edge, three of 13 from there to 0.7, and seven of nine at +1 within 0.6, but none of 13 deeper forms. With electrons kept at the defect, 39 levels moved by 0.05 eV (root mean square; 4% of that gap), and 81 formation energies by 0.06, but 20 others, in which more than five atoms move over 0.5 Å, by 0.18 (15%). At the same structures, 16 r²SCAN levels differed in VASP by 0.04 eV, and 40 formation energies by 0.07 (root mean squares; 3 and 5% of the gap). From each method's conduction edge, 29 levels lay on average 0.57 eV higher in r²SCAN than in the RPA with G₀W₀'s edge, and 0.40 higher in HSE06 (19 and 14% of G₀W₀'s gap). DD-PBE0's and HISS's differed from the RPA's by 2 and 5% of it (root mean squares), though their gaps are 17% wider. Those tests were made before the hydroxyl was searched at −1. With about twice the starts its energy stayed within 0.05 eV at 17 of 24 sites, fell at six, by up to 0.3 eV (about 25% of r²SCAN's gap), and rose at one, by 0.4. A site then also starts from the whole cell's other minima, which lowered about one in eight, by a median of 0.3 eV and up to 1.2. Others may be missed by as much. In cells eight times as large, 20 forms with two electrons trapped beside one H were relaxed again too. Five of the nine whose filled level lay over r²SCAN's conduction edge or within 0.3 eV of it gave them to the band, but none of 11 deeper ones. With their electrons kept, their levels moved by 0.05 eV (root mean square; 3% of r²SCAN's gap). With the hydroxyl, 13 r²SCAN levels differed in VASP by 0.02 eV (2% of the gap), and 11 lay on average 0.57 eV over the RPA's, HSE06's 0.36 over, DD-PBE0's 0.04 under and HISS's 0.06 over (19, 12, 1 and 2% of G₀W₀'s gap). The correction for images puts its whole charge at the H, which by a model of two point charges lowers its level by about 0.02 eV.", "lab_check": "We found no measured thermodynamic level or formation energy of this defect in an amorphous film, so those and their trends with composition are unchecked. r²SCAN and HSE06 make H a shallow donor in crystalline ZnO, In₂O₃ and β-Ga₂O₃, as H or muonium is observed to be, while DD-PBE0 and HISS put its (+1/−1) level 0.3 eV under β-Ga₂O₃'s conduction edge. In dense amorphous InGaZnO₄ each method makes the lowest H⁺ stabler than the lowest H⁻ up to the conduction edge, in all eight cells, and in HSE06 no neutral atom was stable at any of 58 sites, as measured carriers and muons imply. A hydroxyl beside two trapped electrons, which was searched after that check, is stabler than the cell's lowest H⁺ at the edge in one of them in DD-PBE0 and HISS, and in none in r²SCAN or HSE06. With no bar set, H⁻'s filled level there (at the 50 or so sites where it stood out from the valence band) was on average 27% shallower in HSE06 than a measured state that grows with H but may be OH's, and 3 to 6% deeper in HISS and DD-PBE0. Five of hydrogen's harmonic wavenumbers in crystalline ZnO and In₂O₃ were 5.3% from measured ones in r²SCAN (root mean square, with the stretches' anharmonicity taken out), which just misses our bar of 5%. HSE06's gap of amorphous InGaZnO₄ is 21% under measured ones, and DD-PBE0's and HISS's are 8 to 9% over.", "cell": {"atoms": "Ga24 Zn48 O84", "side_Å": 12.54, "film's_density_g/cm³": 5.14}, "site": "cell 6, site 73, an O that was chosen at random, apart from its cell's others", "cell's_gap_eV": {"r²SCAN": 1.54, "HSE06": 2.76, "DD-PBE0": 3.98, "HISS": 3.66, "HSE06, relaxed": 2.77}, "calculated_static_permittivity_in_the_correction": 10.6, "charges": [{"charge": "+1", "starting_structures": "49, of which 7 went to another place or bonding", "hydrogen_is": "a hydroxyl", "hydrogen": [{"nearest_O_Å": 0.993, "next_O_Å": 1.67, "between_those_O_Å": 2.64, "nearest_O's_metals": "Ga at 1.88 Å (4 O), Zn at 1.96 Å (4 O)", "Bader_charge_e": 0.62}], "from_the_chosen_site_Å": 3.02, "film's_change": {"furthest_move": "Zn by 0.95 Å", "move_over_0.5_Å": "1 Zn and 2 O", "bonds_broken": "1 Zn–O", "bonds_made": "1 Zn–O"}, "atoms_within_3.5_Å_xyz": "H 0.00 0.00 0.00; O -0.33 -0.51 -0.79; O 0.21 1.10 1.24; Zn -2.14 -1.01 -0.23; Ga 0.68 -0.01 -2.30; Zn 1.02 2.28 0.04; Zn -1.60 1.68 1.29; O 1.92 1.12 -1.49; Ga 1.50 0.54 2.44; O 1.52 -1.32 2.25; O -1.66 -2.23 1.25; O -1.07 2.83 -0.48; Zn 0.12 -2.74 1.40; O -3.10 0.56 0.53; O -0.45 1.21 -3.16", "H's_wavenumbers_cm⁻¹": [3142, 1234, 842], "formation_energy_eV": {"r²SCAN": -0.76, "HSE06": -0.54, "DD-PBE0": -0.07, "HISS": -0.25, "HSE06, relaxed": -0.52}, "of_which_the_images'_correction_in_r²SCAN_eV": 0.14, "to_add_for_a_free_energy_eV": {"for its H, against 0.05 bar of H₂": {"100 °C": 0.44}}}, {"charge": "0", "searched_without": "any start from the hydroxyl beside trapped electrons, which with one electron may be a form too, and the lowest", "starting_structures": "2, of which 1 trapped their charge elsewhere in the film and 1 gave electrons to the conduction band", "no_form": "r²SCAN found none here, and the hybrids weren't tried."}, {"charge": "−1", "searched_as": "H⁻ on metal", "starting_structures": "45, of which 1 gave electrons to the conduction band and 2 went to another place or bonding", "hydrogen_is": "H on metal", "hydrogen": [{"nearest_O_Å": 2.798, "its_metals": "Ga at 1.57 Å (3 O)", "Bader_charge_e": -0.41}], "from_the_chosen_site_Å": 2.7, "film's_change": {"furthest_move": "Ga by 1.14 Å", "move_over_0.5_Å": "1 Ga", "bonds_broken": "1 Ga–O"}, "atoms_within_3.5_Å_xyz": "H 0.00 0.00 0.00; Ga 0.83 -0.84 -1.03; O -0.25 -1.17 -2.53; O 1.24 -2.51 -0.23; O -0.06 2.21 1.81; Zn -2.61 1.18 -0.11; O 2.34 -0.08 -1.70; O -2.90 -0.58 -0.82; O -1.56 2.40 -1.15; Zn 1.78 2.21 1.24; Ga -2.03 -0.86 -2.37; Zn -0.58 3.33 0.23; O -2.77 1.01 1.78; O 3.16 0.78 1.16; Ga -1.34 1.44 2.84", "H's_wavenumbers_cm⁻¹": [1884, 614, 592], "formation_energy_eV": {"r²SCAN": 0.51, "HSE06": 0.29, "DD-PBE0": -0.2, "HISS": -0.04, "HSE06, relaxed": 0.28}, "of_which_the_images'_correction_in_r²SCAN_eV": 0.13, "to_add_for_a_free_energy_eV": {"for its H, against 0.05 bar of H₂": {"100 °C": 0.3}}}, {"charge": "−1", "searched_as": "a hydroxyl beside two trapped electrons", "starting_structures": "84, of which 13 gave electrons to the conduction band, 11 went to another place or bonding and 2 trapped their charge elsewhere in the film, but the structure given came from a search of the whole cell, whose runs are in that one's record", "hydrogen_is": "a hydroxyl", "hydrogen": [{"nearest_O_Å": 1.033, "next_O_Å": 1.46, "between_those_O_Å": 2.49, "nearest_O's_metals": "Ga at 1.99 Å (3 O), Zn at 2.01 Å (4 O), Zn at 2.08 Å (4 O)", "Bader_charge_e": 0.64}], "trapped_electrons": {"of_the_highest_filled_level": "Zn with 3 O has 19% (and gains 0.47 e), Ga with 3 O has 19% (and gains 0.75 e)", "closest_of_those_metals": "Zn–Ga at 2.44 Å, against 3.19 in the perfect film"}, "from_the_chosen_site_Å": 3.4, "film's_change": {"furthest_move": "O by 3.00 Å", "move_over_0.5_Å": "4 O and 3 Zn", "bonds_broken": "1 Ga–O and 5 Zn–O", "bonds_made": "6 Zn–O"}, "atoms_within_3.5_Å_xyz": "H 0.00 0.00 0.00; O 0.28 0.80 0.59; O -0.48 -1.08 -0.86; Ga -0.02 2.28 -0.72; Zn -0.53 0.49 2.40; Zn 2.13 0.20 1.34; Zn -2.41 -0.88 -0.75; Zn -0.14 -2.73 0.20; O 1.96 -1.72 1.25; Zn -0.48 -1.08 -2.72; O -1.17 -1.35 2.61; O -3.07 -0.02 0.87", "H's_wavenumbers_cm⁻¹": [2422, 1297, 1146], "trapped_electrons'_Kohn–Sham_level_eV": {"r²SCAN": -1.18, "HSE06": -1.98, "DD-PBE0": -3.08, "HISS": -2.61, "HSE06, relaxed": -1.96}, "formation_energy_eV": {"r²SCAN": 0.27, "HSE06": 0.03, "DD-PBE0": -0.41, "HISS": -0.13, "HSE06, relaxed": 0.01}, "of_which_the_images'_correction_in_r²SCAN_eV": 0.04}], "level_(+1/−1)_from_the_conduction_edge_eV": {"r²SCAN": 0.52, "HSE06": 0.28, "DD-PBE0": -0.17, "HISS": 0.06, "HSE06, relaxed": 0.27}, "that_level_with_each_form_at_−1_eV": {"searched as H⁻ on metal": {"r²SCAN": 0.64, "HSE06": 0.41, "DD-PBE0": -0.07, "HISS": 0.11, "HSE06, relaxed": 0.4}, "searched as a hydroxyl beside two trapped electrons": {"r²SCAN": 0.52, "HSE06": 0.28, "DD-PBE0": -0.17, "HISS": 0.06, "HSE06, relaxed": 0.27}}, "stable_charge_at_the_conduction_edge,_before_any_hop": {"r²SCAN": "+1", "HSE06": "+1", "DD-PBE0": "−1", "HISS": "+1", "HSE06, relaxed": "+1"}, "those_methods_agree_on_it": false, "notes": ["In the second form at −1, the film doesn't go back once the defect is undone, but in r²SCAN stays 1.71 eV over where it began."], "note_on_the_runs": "A run of rough relaxations has up to four, with the time of all and the steps of the longest.", "run_times": ["rough r²SCAN relaxations of a search, in our DFT code, 53 runs (156 to 157 atoms): 97 to 1,538 s each on 4 vCPUs (AMD EPYC, Intel Xeon).", "relaxations with a learned potential, and not DFT, 2 runs (157 atoms): 5 to 6 s each on one shared H100.", "r²SCAN relaxation and single point, in our DFT code, 5 runs (156 to 157 atoms): 155 to 554 s each on 8 vCPUs (AMD EPYC, Intel Xeon).", "single points in HSE06, DD-PBE0, HISS, with the search for lower states, in our DFT code, 4 runs (156 to 157 atoms): 38 to 43 s each on one H100.", "HSE06 relaxation and single point, in our DFT code, 4 runs (156 to 157 atoms): 26 to 32 s each on one H100.", "r²SCAN force constants by finite differences, in our DFT code, 3 runs (157 atoms): 282 to 610 s each on 8 vCPUs (AMD EPYC, Intel Xeon).", "the molecule H₂ in each method, in our DFT code (2 atoms): 42 s on one H200.", "single points in r²SCAN, HSE06, DD-PBE0, HISS, with the search for lower states, in our DFT code (156 atoms): 105 s on one H100.", "single points in HSE06, with the search for lower states, in our DFT code (156 atoms): 33 s on one H100."]}